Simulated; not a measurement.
{"material": "amorphous SiO₂/largely crystalline HfO₂ with an oxide layer of 75% Mo and 25% Tc", "family": "dipole layers between amorphous silica and largely crystalline hafnia", "design": {"dopant": "Tc", "codopant": "Mo", "share": 75}, "added_cations_1e14_per_cm2": {"Mo": 5.44, "Tc": 1.81}, "method": "Learned potentials made this structure. NEP89 quenched the two films, and PET-MAD relaxed them, and then, with every mass set to 25 u, melted the middle of the stack at 5000 K, held it at 3200 K for 4.5 ps, cooled it to 1400 K in 9 ps and then to 100 K, and relaxed it. r²SCAN at 500 eV (PAW, Γ point, dipole correction) then relaxed it for up to 12 steps, towards 0.12 eV/Å. Atoms tagged 0 stayed where the potentials put them, and those tagged 2 moved as one body. The undoped stacks' and crystalline oxides' values were calculated beforehand in the DFT code, with the same PAW files. A threshold shift is the vacuum step of a blank, which is the same stack with a layer of HfO₂, less this stack's. In trials with Tc alone, no chain of bonds joined the silica to the hafnia in 8 of 11 cells. The shift of such a cell is that of two separate faces with the oxide between them, and not of a bonded gate stack.", "check_against_measurements": "This method missed its check: for six elements, differences between mean shifts were 0.32 V off, where 0.25 was allowed and predicting no change gives 0.44. That supports a large change's direction, and not its size. The other quantities are unchecked. No measured shift was compared for Mo. No measured shift was compared for Tc.", "limits": "There is no silicon channel, gate metal or fixed charge, and the layer was put at the interface by hand. The potentials have no explicit long-range electrostatics. PET-MAD's energies favour large dipoles more than r²SCAN's do, so it probably exaggerates differences between layers. The slab's free faces can set its gap. The melt's height is fixed by an assumed volume for each oxide, which the added thickness mostly repeats.", "note": "This is one small glass. Its step scatters from glass to glass by 0.6 to 1.2 V, depending on the layer, so only the mean of many is a prediction. A state's shares are as the DFT code divides it among the atoms, and another division would give other shares.", "zero_of_the_shifts": "The blank only adds HfO₂ to HfO₂, which should shift nothing, yet its vacuum step lies 0.26 ± 0.05 V from that of the stack with no layer, for an unknown cause. So the zero of these shifts is unsure by about that much, and those from the blank were mostly more negative than the measured ones.", "r2SCAN": {"vacuum_step_hafnia_less_silica_eV": -0.253, "slab_gap_eV": 0.919, "highest_filled_state_shares": {"O": 0.95, "Si": 0.0, "Hf": 0.05, "Mo": 0.0, "Tc": 0.0}, "lowest_empty_state_shares": {"O": 0.47, "Si": 0.0, "Hf": 0.02, "Mo": 0.02, "Tc": 0.49}, "threshold_shift_V": -1.569, "largest_force_left_eV_per_angstrom": 0.112, "dopants": {"Mo": {"effective_coordination_number": 4.18, "oxygen_bond_angstrom": 1.8, "share_of_its_oxygens_on_Si": 0.07, "share_of_its_oxygens_on_Hf": 0.59}, "Tc": {"effective_coordination_number": 4.21, "oxygen_bond_angstrom": 1.741, "share_of_its_oxygens_on_Si": 0.0, "share_of_its_oxygens_on_Hf": 0.22}}, "Si_O_Si_bridges": 47, "oxygens_on_one_Si": 2, "O_O_bonds": 0}, "structure_from_the_learned_potentials": {"cell_angstrom": [10.5, 10.5, 31.0], "elements": "O O Si O O O O O O Si Si Si Si O O Si O Si O O O Si Si O O Si O O Si O O O O Si O Si Si O O Si O O O O O O O O Si O O O Si O O O O Si Si Si Si O Si Si O O O O O Si O O Hf O O Hf O Hf Hf O O O Hf Hf O O Hf O Hf O Hf O O O Hf O Hf O O O O O Hf O O O O O O O O O O O O O O O O Hf O O Hf Hf O O O Hf O O Hf Hf O O O Hf O O Hf Hf O Hf Hf Hf Mo Mo O O O O O Mo O O O O O Tc Mo O O O O Mo Mo O O O O O O Tc O O O O O", "tags": "110010010100100011101110111010101001111001101001011001010110000100111010212121212121211122222212111112212222111211112111111211222211222212212122111111111111111111111111111111111", "positions_angstrom": [[0.68, 2.952, 12.077], [4.363, 8.52, 9.774], [0.344, 5.976, 6.094], [9.718, 9.804, 5.283], [1.235, 10.327, 16.93], [4.152, 6.838, 7.781], [7.251, 0.693, 5.167], [9.649, 4.902, 11.058], [0.529, 8.757, 7.401], [6.962, 9.988, 11.208], [0.458, 9.596, 8.773], [3.5, 6.407, 6.354], [5.91, 6.28, 12.81], [6.832, 5.11, 6.644], [0.654, 3.058, 7.826], [5.507, 4.121, 6.513], [6.897, 10.267, 9.632], [9.607, 8.663, 11.287], [7.409, 5.157, 8.973], [6.113, 8.684, 7.787], [1.987, 2.354, 9.88], [6.196, 4.038, 9.294], [8.968, 5.86, 12.196], [4.323, 5.068, 5.897], [0.266, 9.566, 11.997], [1.78, 9.818, 11.44], [7.353, 6.086, 12.094], [5.189, 3.599, 8.021], [0.635, 2.092, 9.066], [5.562, 2.706, 5.641], [4.937, 7.156, 11.904], [8.28, 10.356, 7.37], [7.566, 0.817, 11.831], [6.818, 10.139, 8.054], [4.544, 0.043, 5.251], [2.072, 2.356, 11.497], [4.778, 3.836, 11.914], [5.498, 9.677, 11.803], [9.74, 8.958, 9.672], [5.759, 1.071, 5.804], [3.595, 9.379, 7.401], [9.136, 5.225, 13.697], [6.974, 2.737, 9.932], [9.48, 6.137, 7.024], [5.744, 2.582, 12.205], [8.721, 3.647, 7.374], [3.735, 7.748, 5.392], [1.713, 9.497, 9.839], [0.486, 8.895, 5.767], [9.83, 2.398, 9.989], [9.823, 7.196, 11.918], [1.92, 6.02, 6.572], [4.563, 8.34, 8.205], [8.426, 3.078, 12.169], [1.916, 9.595, 5.322], [5.204, 4.529, 10.488], [0.292, 7.362, 5.198], [4.406, 8.558, 11.374], [7.15, 2.312, 11.499], [8.717, 0.44, 5.899], [3.476, 9.358, 5.773], [0.119, 4.393, 5.615], [10.071, 3.192, 6.61], [9.808, 3.32, 11.325], [9.642, 1.796, 5.897], [0.574, 0.648, 8.397], [2.949, 8.848, 12.002], [2.236, 0.805, 11.908], [7.722, 6.169, 19.788], [8.234, 5.179, 7.511], [8.036, 8.867, 11.599], [5.866, 0.78, 7.4], [6.63, 5.953, 24.306], [3.337, 8.477, 21.5], [4.881, 7.066, 24.015], [2.779, 1.655, 20.459], [6.629, 4.58, 25.778], [4.875, 4.518, 21.665], [1.383, 3.289, 25.406], [6.575, 8.446, 22.252], [3.132, 4.58, 25.777], [9.006, 9.784, 18.573], [8.381, 8.539, 25.402], [1.472, 9.544, 21.637], [1.384, 9.794, 23.82], [3.217, 3.314, 21.611], [5.298, 9.918, 18.399], [10.175, 10.427, 22.148], [3.13, 5.953, 24.304], [3.13, 9.83, 25.778], [10.131, 0.706, 24.302], [10.131, 4.582, 25.779], [3.131, 2.139, 25.833], [6.631, 7.389, 25.831], [9.916, 6.411, 20.345], [1.382, 4.544, 23.823], [9.686, 2.491, 19.831], [0.407, 6.253, 15.604], [7.181, 2.946, 14.888], [8.25, 7.07, 16.135], [3.03, 5.784, 22.044], [8.379, 4.544, 23.824], [8.381, 3.289, 25.406], [8.413, 0.948, 16.43], [10.131, 2.141, 25.83], [3.13, 7.388, 25.829], [4.881, 1.818, 24.016], [10.131, 7.392, 25.83], [7.576, 9.303, 14.57], [1.314, 7.888, 17.642], [9.866, 2.431, 14.383], [8.379, 9.794, 23.818], [6.551, 0.499, 22.084], [8.406, 1.127, 20.589], [1.574, 2.013, 15.669], [8.659, 8.048, 20.927], [8.38, 7.068, 24.015], [4.741, 0.668, 20.152], [7.817, 3.014, 18.979], [4.926, 9.706, 21.729], [3.267, 3.333, 11.887], [3.129, 0.457, 22.182], [8.308, 9.847, 21.742], [6.631, 0.703, 24.306], [6.342, 1.085, 18.169], [0.924, 2.473, 20.958], [10.13, 9.832, 25.772], [1.382, 8.539, 25.402], [4.881, 9.791, 23.821], [1.382, 1.82, 24.015], [7.238, 2.604, 17.101], [1.298, 4.404, 21.669], [4.882, 4.542, 23.821], [6.632, 2.139, 25.832], [6.632, 9.83, 25.777], [4.882, 8.537, 25.405], [0.98, 7.897, 20.589], [8.381, 1.82, 24.015], [3.131, 0.703, 24.307], [6.515, 1.968, 20.336], [1.381, 7.069, 24.014], [2.855, 6.948, 20.208], [10.13, 5.954, 24.307], [4.882, 3.288, 25.404], [8.798, 3.666, 14.745], [10.273, 7.262, 16.786], [1.441, 5.524, 20.005], [1.805, 4.247, 14.055], [9.784, 4.338, 20.429], [10.355, 1.631, 18.151], [6.614, 5.843, 22.18], [4.082, 4.019, 18.156], [5.542, 3.702, 17.104], [8.888, 3.878, 16.525], [6.009, 8.763, 16.852], [5.1, 4.916, 13.069], [3.544, 8.494, 18.621], [2.586, 9.235, 17.16], [6.946, 8.049, 15.48], [9.895, 9.026, 16.185], [6.29, 3.152, 21.826], [9.801, 6.372, 18.234], [4.983, 6.427, 20.475], [9.727, 0.12, 17.287], [6.689, 7.103, 20.852], [10.398, 5.885, 22.232], [6.042, 6.954, 14.301], [5.133, 3.634, 19.683], [3.732, 0.142, 17.376], [1.698, 0.078, 19.996], [3.689, 5.656, 18.599], [2.597, 3.248, 15.151], [5.979, 8.816, 19.964], [3.071, 8.6, 15.706], [3.037, 4.301, 16.544], [3.985, 2.551, 14.479], [2.934, 2.727, 18.678]]}, "structure_after_r2SCAN": {"cell_angstrom": [10.5, 10.5, 31.0], "elements": "O O Si O O O O O O Si Si Si Si O O Si O Si O O O Si Si O O Si O O Si O O O O Si O Si Si O O Si O O O O O O O O Si O O O Si O O O O Si Si Si Si O Si Si O O O O O Si O O Hf O O Hf O Hf Hf O O O Hf Hf O O Hf O Hf O Hf O O O Hf O Hf O O O O O Hf O O O O O O O O O O O O O O O O Hf O O Hf Hf O O O Hf O O Hf Hf O O O Hf O O Hf Hf O Hf Hf Hf Mo Mo O O O O O Mo O O O O O Tc Mo O O O O Mo Mo O O O O O O Tc O O O O O", "tags": "110010010100100011101110111010101001111001101001011001010110000100111010212121212121211122222212111112212222111211112111111211222211222212212122111111111111111111111111111111111", "positions_angstrom": [[0.863, 3.098, 12.048], [4.417, 8.461, 9.795], [0.344, 5.976, 6.094], [9.718, 9.804, 5.283], [1.73, 10.55, 17.081], [4.152, 6.838, 7.781], [7.251, 0.693, 5.167], [9.732, 4.959, 11.039], [0.529, 8.757, 7.401], [6.98, 10.104, 11.202], [0.458, 9.596, 8.773], [3.5, 6.407, 6.354], [6.066, 6.405, 12.978], [6.832, 5.11, 6.644], [0.654, 3.058, 7.826], [5.507, 4.121, 6.513], [6.954, 10.314, 9.618], [9.608, 8.738, 11.3], [7.415, 5.19, 8.965], [6.113, 8.684, 7.787], [2.086, 2.376, 9.845], [6.201, 4.079, 9.305], [9.091, 5.892, 12.223], [4.323, 5.068, 5.897], [0.299, 9.623, 11.986], [1.817, 9.835, 11.421], [7.463, 6.034, 12.224], [5.189, 3.599, 8.021], [0.71, 2.093, 9.066], [5.562, 2.706, 5.641], [5.201, 7.402, 12.084], [8.28, 10.356, 7.37], [7.588, 0.919, 11.84], [6.818, 10.139, 8.054], [4.544, 0.043, 5.251], [2.205, 2.396, 11.47], [4.882, 3.983, 11.98], [5.472, 9.889, 11.721], [9.735, 8.994, 9.679], [5.759, 1.071, 5.804], [3.595, 9.379, 7.401], [9.449, 5.294, 13.703], [7.013, 2.821, 9.989], [9.48, 6.137, 7.024], [5.96, 2.853, 12.363], [8.721, 3.647, 7.374], [3.735, 7.748, 5.392], [1.726, 9.485, 9.825], [0.486, 8.895, 5.767], [9.944, 2.411, 10.034], [9.845, 7.272, 11.911], [1.92, 6.02, 6.572], [4.563, 8.34, 8.205], [8.614, 3.108, 12.21], [1.916, 9.595, 5.322], [5.235, 4.615, 10.504], [0.292, 7.362, 5.198], [4.484, 8.645, 11.395], [7.273, 2.447, 11.56], [8.717, 0.44, 5.899], [3.476, 9.358, 5.773], [0.119, 4.393, 5.615], [10.071, 3.192, 6.61], [9.955, 3.384, 11.33], [9.642, 1.796, 5.897], [0.574, 0.648, 8.397], [2.995, 8.87, 11.984], [2.277, 0.83, 11.862], [8.324, 6.535, 19.991], [8.234, 5.179, 7.511], [8.04, 8.971, 11.633], [5.866, 0.78, 7.4], [7.229, 6.295, 24.507], [3.934, 8.802, 21.66], [5.48, 7.408, 24.216], [3.378, 1.999, 20.637], [7.228, 4.922, 25.979], [5.464, 4.863, 21.854], [1.982, 3.631, 25.607], [7.158, 8.771, 22.444], [3.731, 4.922, 25.978], [9.422, 10.096, 18.848], [8.981, 8.881, 25.603], [2.072, 9.868, 21.824], [1.983, 10.136, 24.02], [3.81, 3.648, 21.804], [5.865, 10.178, 18.562], [10.777, 10.747, 22.33], [3.729, 6.295, 24.505], [3.73, 10.172, 25.979], [10.73, 1.048, 24.503], [10.73, 4.924, 25.98], [3.73, 2.481, 26.034], [7.23, 7.731, 26.032], [10.494, 6.75, 20.565], [1.982, 4.886, 24.023], [10.261, 2.85, 20.051], [0.798, 6.46, 15.707], [7.617, 3.112, 15.088], [8.709, 7.24, 16.32], [3.621, 6.118, 22.231], [8.978, 4.886, 24.024], [8.981, 3.631, 25.607], [8.942, 1.17, 16.637], [10.73, 2.483, 26.031], [3.729, 7.731, 26.03], [5.48, 2.16, 24.217], [10.73, 7.734, 26.031], [8.045, 9.333, 14.66], [1.928, 8.09, 17.679], [10.235, 2.494, 14.393], [8.979, 10.136, 24.019], [7.131, 0.823, 22.261], [9.004, 1.507, 20.841], [1.789, 2.401, 16.126], [9.239, 8.371, 21.184], [8.98, 7.411, 24.216], [5.313, 0.978, 20.318], [8.38, 3.301, 19.141], [5.493, 10.047, 21.929], [3.438, 3.298, 11.922], [3.726, 0.79, 22.372], [8.91, 10.189, 21.948], [7.23, 1.045, 24.506], [6.882, 1.356, 18.32], [1.523, 2.822, 21.122], [10.73, 10.174, 25.973], [1.981, 8.881, 25.603], [5.48, 10.133, 24.022], [1.982, 2.163, 24.216], [7.772, 2.867, 17.288], [1.899, 4.741, 21.882], [5.481, 4.884, 24.021], [7.231, 2.481, 26.033], [7.231, 10.172, 25.978], [5.481, 8.879, 25.605], [1.579, 8.238, 20.735], [8.98, 2.162, 24.215], [3.73, 1.046, 24.507], [7.087, 2.283, 20.533], [1.98, 7.411, 24.214], [3.448, 7.26, 20.384], [10.729, 6.296, 24.507], [5.481, 3.63, 25.605], [9.24, 3.771, 14.828], [10.805, 7.472, 16.955], [2.026, 5.841, 20.207], [2.082, 4.384, 14.246], [10.327, 4.685, 20.654], [10.883, 1.837, 18.415], [7.2, 6.168, 22.375], [4.653, 4.323, 18.316], [6.135, 4.037, 17.286], [9.472, 4.023, 16.587], [6.523, 8.991, 16.987], [5.09, 5.12, 13.116], [4.09, 8.784, 18.757], [3.131, 9.539, 17.306], [7.377, 8.142, 15.624], [10.368, 9.238, 16.489], [6.866, 3.484, 21.992], [10.392, 6.606, 18.423], [5.579, 6.72, 20.633], [10.209, 0.374, 17.558], [7.275, 7.444, 21.068], [11.004, 6.241, 22.427], [6.389, 7.027, 14.47], [5.676, 3.95, 19.852], [4.27, 0.426, 17.533], [2.304, 0.41, 20.193], [4.226, 5.959, 18.719], [2.892, 3.43, 15.372], [6.532, 9.13, 20.141], [3.626, 8.974, 15.819], [3.632, 4.493, 16.618], [4.095, 2.505, 14.623], [3.5, 3.028, 18.829]]}, "run_times": ["melt and quench of 2 cells with the learned potential PET-MAD, 64 runs (177 atoms): 2,484 to 8,202 s each on 4 vCPUs (AMD EPYC, Intel Xeon).", "r²SCAN relaxation, 128 runs (177 atoms): 149 to 1,150 s each on 16 vCPUs (AMD EPYC, Intel Xeon).", "HSE06 single point, 4 runs (177 atoms): 838 to 1,922 s each on 16 vCPUs (AMD EPYC, Intel Xeon)."]}